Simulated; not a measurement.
{"formula": "NiPt", "space_group": "Pmmm", "property": "magnetocrystalline anisotropy and orbital moments", "method": {"name": "r²SCAN with spin–orbit coupling, in the projected form, by second variation, summed by tetrahedra, without the spins' canting", "program": "dft", "known_error": "On 20 ferromagnetic metals in our tests, given their measured structures and orders, it had the measured easy direction for 16 and the anisotropy constant within a factor of two for 10, but another order can reverse its sign. r²SCAN has no unique form for spins that can tilt. On 60 random magnets with small cells, in the DFT code but with smearing, older PAW data and coarser k-meshes, the spin–orbit part in its multicollinear form, which we trust less, differed from the projected form's by a median of 21%, and had the other sign for 6."}, "notes": ["The anisotropy field is 2K/M, the magnetic hardness is √(K/μ₀M²), and the bound on the energy product is for a coercivity as large as that field.", "With so heavy an element, second variation can be a third off a self-consistent result.", "The anisotropy is for 0 K, and includes the dipolar energy. We haven't tested the orbital moments against measurements.", "An element's sites are numbered as they come in the structure.", "The remaining notes are on the crystal's structure and ground state.", "r²SCAN can give a metal moments that are too large, or that the real one lacks, and can choose the wrong order."], "caution": "The crystal's structure or ground state is in some doubt; see the notes after the results.", "structure": {"cell": {"a": 3.692, "b": 5.355, "c": 8.02}, "sites": [["Ni", "1a", 0, 0, 0], ["Ni", "1e", 0, 0.5, 0], ["Ni", "2p", 0.5, 0.2353, 0.5], ["Ni", "2q", 0, 0, 0.3435], ["Pt", "2r", 0, 0.5, 0.3399], ["Pt", "4v", 0.5, 0.2446, 0.1682]], "relaxed_in": "r²SCAN", "starting_structure": "a calculated one from the Alexandria database"}, "values": {"anisotropy_constant_MJ_per_m3": 2.36, "anisotropy_energy_meV_per_magnetic_atom": 0.39, "easy_axis": "c", "hard_axis": "a", "direction_is_clear_of_the_k_point_error": true, "anisotropy_field_T": 11, "magnetic_hardness_parameter": 3.16, "bound_on_the_energy_product_kJ_per_m3": 59, "spin_magnetisation_T": 0.54, "orbital_moments_μB": {"spins along c": {"Ni1": 0.016, "Ni2": 0.029, "Ni3": 0.047, "Ni4": 0.016, "Pt1": 0.09, "Pt2": 0.097}, "spins along b": {"Ni1": -0.004, "Ni2": -0.014, "Ni3": 0.014, "Ni4": 0.05, "Pt1": 0.092, "Pt2": 0.113}}}, "measured": ["Measured on NiPt (disordered, Fm-3m): saturation moment per atom 0.25 μB (disordered, vibrating sample magnetometer)."], "ground_state": {"method": "r²SCAN", "program": "dft", "energy_above_hull_meV_per_atom": 63, "magnetic_order": "ferromagnetic"}, "notes_on_the_results": {"notes": ["Spin–orbit coupling is added to the collinear state by second variation. In r²SCAN the spin moments within atomic spheres are Ni1 0.94, Ni2 0.96, Ni3 0.95, Ni4 0.97, Pt1 0.37, Pt2 0.36 μB. The magnetic atoms are taken to be those of Ni1, Ni2, Ni3 and Ni4.", "The easiest direction is c. Spins along b cost 0.389 meV per magnetic atom more, and along a, the hardest, 0.860. The barrier between the first two is K = 2.36 MJ/m³, to within about 0.17 from the k-points and how they are summed.", "In meV per magnetic atom, the energy along b less that along c is made of +0.41 from spin–orbit coupling in second variation with smearing, −0.02 from removing the smearing and +0.00 from the dipolar fields between the atoms (without a sample's shape). Half the change in each element's spin–orbit energy is Ni +0.14, Pt +0.24. That splits what two elements cause together equally between them, and would add up to the first part if second order were exact.", "Orbital moments are means over a site's atoms, projected on orthogonalised (Löwdin) atomic orbitals, in second variation, and positive where parallel to the atom's spin.", "The dipolar part is summed over the spin density of the run without spin–orbit coupling. It leaves out each atom's field on itself, taking an atom to be all the points that lie nearest to it.", "In its projected form, r²SCAN sees the spin density only along the direction that is being tested, so a tilt of the spins away from that direction has no exchange field. Symmetry lets the spins cant when they lie along some of these directions. The projected form leaves out the energy of that canting, which can exceed the whole anisotropy, and reverse its sign.", "By the DFT code's own check, the state without spin–orbit coupling may be unstable. No lower one was sought, and it could have another anisotropy.", "The finest k-mesh has 6,912 points. The directions' energies are summed on it by tetrahedra, which have no smearing but converge more slowly with the k-mesh. The density, the spin and orbital moments and the elements' shares have a Gaussian smearing of 0.1 eV. The PAW data and the cutoff, of 627 eV, are the defaults of the DFT code.", "The remaining notes are on the crystal's structure and ground state.", "The crystal lies 63 meV per atom above another structure of this formula, one from the Materials Project in space group P4/mmm."]}, "run_times": {"this_property": ["r²SCAN single point (12 atoms, 256 k-points, spin-polarised): 41 s on 8 vCPUs (Intel Xeon).", "NumPy and SciPy, dipolar sum over the spin density: 5 s on 8 vCPUs (Intel Xeon).", "r²SCAN single point with force-theorem magnetic anisotropy, continued from the converged state, 2 runs (12 atoms, 256 k-points, spin-polarised): 5.1 min (2,048-point k-mesh for the non-self-consistent bands) and 11 min (6,912-point k-mesh for the non-self-consistent bands) on 8 vCPUs (Intel Xeon).", "Together these used 2.3 vCPU-hours."]}}